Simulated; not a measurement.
{"property": "binding energies and charge levels of a defect pair", "host": "bixbyite Y₂O₃", "formula": "Y2O3", "space_group": "Ia-3", "defect": "F on a site of O next to N on a site of O", "symbol": "F_O–N_O", "method": "The defects' values and the gaps are calculated by DFT, and not measured. The main ones are the hybrid HSE06's, with PBE0's and r²SCAN's beside them where those were obtained. The program is the DFT code, a plane-wave PAW code, at 420 eV, with one mean-value k-point in each supercell. In every functional the cell is held at r²SCAN's lattice, and the host's sites and the distances between them are r²SCAN's. At each charge r²SCAN relaxed many starts in the small cell (sites, bonds made or broken, spins and random moves), and the best of those in the main cell. HSE06 then relaxed the best few at the charges that might be stable, with further starts where a carrier might settle on one atom. PBE0, whose gap is wider, relaxed HSE06's lowest states again. Charged cells have Kumagai and Oba's correction (Phys. Rev. B 89, 195205), by our own code, with the static permittivity. Band edges are the perfect crystal's in the same functional, a hybrid's from a coarse mesh plus r²SCAN's change to a fine one, and they aren't shifted to the measured gap. As a check of the size, r²SCAN's lowest structures were relaxed again in the large cell. There is no spin–orbit coupling, dispersion term or vibrational energy. Each run's spin is collinear and fixed. Open shells with no net spin were tried only on dangling bonds in a covalent crystal, or where some moments had turned over by themselves. Holes on separate anions were mostly tried only with parallel spins, so their net spin is undecided.", "known_error": "Against 60 measured levels of pairs, most of them in Si and none a deep one in an oxide, this method's HSE06 missed by 0.09 eV on average and by at most 0.42, so close levels or spins may be in the wrong order, and 14 of the 60 came out metastable or at or beyond a band's edge. Against 18 measured binding energies HSE06 missed by 0.21 eV on average and by at most 0.74, nearly always binding too strongly. Other functionals' values weren't checked against measurements. Levels in wide-gap oxides and nitrides are probably less sure, since they move with the share of exact exchange. The large cell moved about 95% of r²SCAN's levels and bindings by 0.09 eV or less, though it tends to move a layered host's further. Searching 61 defects again, with three times the random moves, found a lower state in HSE06 for 5 of them, by 0.2 to 0.5 eV, and at 7 of 183 stable charges.", "definitions": "The two parts are nearest neighbours of their kinds of site, and an interstitial lies beside its partner or on an atom beside it. A binding energy is the separate parts' energy less the pair's, so it's positive where they attract. At a fixed charge the parts share it in the cheapest way that their counted states allow, which may leave a hole (h⁺) or an electron (e⁻) to the crystal. At a given Fermi level each has its own stable charge, and electrons come and go at that level. A neutral defect is the lowest of its neutral state and its charged ones with their carriers given to the crystal, at the band's edge or self-trapped. Each charge has the lowest sites, shape and spin that were found for it, so a level may join states on unlike sites. Levels are thermodynamic. Stable charges, structures and unlabelled values are HSE06's. A level at or just beyond an edge is of a localised state, and may lie inside the real gap, above all where HSE06's is too narrow. Another functional's values are for the same charges, from its own valence band, and may lie outside its own gap. They're left out where no such state was obtained in it, or its lowest isn't counted. A state isn't counted if a carrier has over 30% of its weight spread on the far half of the atoms, so shallow, hydrogen-like levels are missing, and such a donor or acceptor shows as charged across the gap. Nor is one in which the host breaks down at an extreme charge, by joining its anions with more holes than the parts bring or by further atoms leaving their sites, though most that have a milder charge's shape do count, as do most pairs with v_O at +2. Such states weren't searched in full. A state's energy is its cell's less the perfect cell's, with its electrons exchanged at the valence band's top and no reservoir for its atoms. Its nearest atoms are in Å from its middle. An atom's moment is the spin in its share of the cell, which can be a neighbour's dangling bond's. A small v is a vacancy.", "notes_with_values_in_HSE06_unless_they_name_another_method": ["Some of these results are doubtful; see the notes after them."], "band_gap_eV": {"HSE06": 5.66, "PBE0": 6.38, "r2SCAN": 4.68}, "binding_energies": {"at_fixed_charge": [{"reaction": "F_O(+1) + N_O(+4) → F_O–N_O(+5)", "binding_eV": {"HSE06": -1.12, "PBE0": -1.12, "r2SCAN": -1.13, "r2SCAN_in_the_large_cell": -1.11}}, {"reaction": "F_O(+1) + N_O(+2) → F_O–N_O(+3)", "binding_eV": {"HSE06": -0.48, "PBE0": -0.48, "r2SCAN": -0.48, "r2SCAN_in_the_large_cell": -0.46}}, {"reaction": "F_O(+1) + N_O(0) → F_O–N_O(+1)", "binding_eV": {"HSE06": 0.08, "PBE0": 0.08, "r2SCAN": 0.08, "r2SCAN_in_the_large_cell": 0.08}}, {"reaction": "F_O(+1) + N_O(-1) → F_O–N_O(0)", "binding_eV": {"HSE06": 0.39, "PBE0": 0.4, "r2SCAN": 0.39, "r2SCAN_in_the_large_cell": 0.38}}, {"reaction": "F_O(-1) + N_O(-1) → F_O–N_O(-2)", "binding_eV": {"HSE06": -0.15, "PBE0": -0.15, "r2SCAN": -0.14, "r2SCAN_in_the_large_cell": -0.14}}], "by_fermi_level_in_HSE06": [{"fermi_level": "the host's own trapped hole's", "reaction": "F_O(+1) + N_O(+4) → F_O–N_O(+5)", "binding_eV": {"HSE06": -1.12}}, {"fermi_level": "mid-gap", "reaction": "F_O(+1) + N_O(-1) → F_O–N_O(0)", "binding_eV": {"HSE06": 0.39}}, {"fermi_level": "the conduction band's bottom", "reaction": "F_O(-1) + N_O(-1) → F_O–N_O(-2)", "binding_eV": {"HSE06": -0.15}}], "between_neutral_defects_in_HSE06": {"binding_eV": {"HSE06": 3.04}, "with_their_carriers_in_the_crystal": []}, "further_apart_in_r2SCAN": {"charge": 0, "about": "Some pairings beyond nearest neighbours, on the nearest pair's kinds of site, each relaxed once at its spin, with no search. A negative energy means that it's bound more strongly.", "pairings": [{"sites_apart_Å": 3.93, "energy_above_the_nearest_pair_eV": {"r2SCAN": 0.09}}, {"sites_apart_Å": 4.24, "energy_above_the_nearest_pair_eV": {"r2SCAN": 0.04}}, {"sites_apart_Å": 4.55, "energy_above_the_nearest_pair_eV": {"r2SCAN": 0.03}}, {"sites_apart_Å": 4.57, "energy_above_the_nearest_pair_eV": {"r2SCAN": 0.02}}, {"sites_apart_Å": 4.67, "energy_above_the_nearest_pair_eV": {"r2SCAN": 0.15}}, {"sites_apart_Å": 4.87, "energy_above_the_nearest_pair_eV": {"r2SCAN": 0.18}}]}}, "stable_charges_in_HSE06": [5, 3, 1, 0, -2], "charge_transition_levels": [{"transition": "(+5/+3)", "above_valence_band_eV": {"HSE06": 0.96, "PBE0": 1.34, "r2SCAN": 0.12, "r2SCAN_in_the_large_cell": 0.16}, "below_conduction_band_in_HSE06_eV": 4.7}, {"transition": "(+3/+1)", "above_valence_band_eV": {"HSE06": 1.49, "PBE0": 1.87, "r2SCAN": 0.63, "r2SCAN_in_the_large_cell": 0.67}, "below_conduction_band_in_HSE06_eV": 4.16}, {"transition": "(+1/0)", "above_valence_band_eV": {"HSE06": 2.12, "PBE0": 2.52, "r2SCAN": 1.39, "r2SCAN_in_the_large_cell": 1.4}, "below_conduction_band_in_HSE06_eV": 3.54}, {"transition": "(0/-2)", "above_valence_band_eV": {"HSE06": 5.36, "PBE0": 5.74, "r2SCAN": 4.58, "r2SCAN_in_the_large_cell": 4.57}, "below_conduction_band_in_HSE06_eV": 0.3}], "levels_of_metastable_charges_between": [{"transition": "(+5/+4)", "above_valence_band_eV": {"HSE06": 1.06, "r2SCAN": 0.13}, "below_conduction_band_in_HSE06_eV": 4.59}, {"transition": "(+4/+3)", "above_valence_band_eV": {"HSE06": 0.86, "r2SCAN": 0.1}, "below_conduction_band_in_HSE06_eV": 4.8}, {"transition": "(+3/+2)", "above_valence_band_eV": {"HSE06": 1.7, "r2SCAN": 0.88}, "below_conduction_band_in_HSE06_eV": 3.96}, {"transition": "(+2/+1)", "above_valence_band_eV": {"HSE06": 1.29, "r2SCAN": 0.38}, "below_conduction_band_in_HSE06_eV": 4.37}, {"transition": "(0/-1)", "above_valence_band_eV": {"HSE06": 5.41, "PBE0": 5.8}, "below_conduction_band_in_HSE06_eV": 0.25}, {"transition": "(-1/-2)", "above_valence_band_eV": {"HSE06": 5.3, "PBE0": 5.68}, "below_conduction_band_in_HSE06_eV": 0.36}], "parts_alone": {"F_O": {"stable_charges_in_HSE06": [1, -1], "charge_transition_levels": [{"transition": "(+1/-1)", "above_valence_band_eV": {"HSE06": 5.08, "PBE0": 5.47, "r2SCAN": 4.32, "r2SCAN_in_the_large_cell": 4.31}, "below_conduction_band_in_HSE06_eV": 0.57}], "levels_of_metastable_charges_between": [{"transition": "(+1/0)", "above_valence_band_eV": {"HSE06": 5.08, "PBE0": 5.47, "r2SCAN": 4.3, "r2SCAN_in_the_large_cell": 4.31}, "below_conduction_band_in_HSE06_eV": 0.58}, {"transition": "(0/-1)", "above_valence_band_eV": {"HSE06": 5.09, "PBE0": 5.46, "r2SCAN": 4.33, "r2SCAN_in_the_large_cell": 4.31}, "below_conduction_band_in_HSE06_eV": 0.57}]}, "N_O": {"stable_charges_in_HSE06": [4, 2, 0, -1], "charge_transition_levels": [{"transition": "(+4/+2)", "above_valence_band_eV": {"HSE06": 1.28, "PBE0": 1.65, "r2SCAN": 0.44, "r2SCAN_in_the_large_cell": 0.49}, "below_conduction_band_in_HSE06_eV": 4.38}, {"transition": "(+2/0)", "above_valence_band_eV": {"HSE06": 1.78, "PBE0": 2.15, "r2SCAN": 0.91, "r2SCAN_in_the_large_cell": 0.94}, "below_conduction_band_in_HSE06_eV": 3.88}, {"transition": "(0/-1)", "above_valence_band_eV": {"HSE06": 2.44, "PBE0": 2.83, "r2SCAN": 1.71, "r2SCAN_in_the_large_cell": 1.71}, "below_conduction_band_in_HSE06_eV": 3.22}], "levels_of_metastable_charges_between": [{"transition": "(+4/+3)", "above_valence_band_eV": {"HSE06": 1.36, "PBE0": 1.73, "r2SCAN": 0.43, "r2SCAN_in_the_large_cell": 0.46}, "below_conduction_band_in_HSE06_eV": 4.3}, {"transition": "(+3/+2)", "above_valence_band_eV": {"HSE06": 1.2, "PBE0": 1.58, "r2SCAN": 0.45, "r2SCAN_in_the_large_cell": 0.52}, "below_conduction_band_in_HSE06_eV": 4.46}, {"transition": "(+2/+1)", "above_valence_band_eV": {"HSE06": 2.06, "PBE0": 2.45, "r2SCAN": 1.24, "r2SCAN_in_the_large_cell": 1.27}, "below_conduction_band_in_HSE06_eV": 3.6}, {"transition": "(+1/0)", "above_valence_band_eV": {"HSE06": 1.49, "PBE0": 1.86, "r2SCAN": 0.58, "r2SCAN_in_the_large_cell": 0.61}, "below_conduction_band_in_HSE06_eV": 4.17}]}}, "states": [{"method": "HSE06", "charge": 5, "stable_for_fermi_levels_eV": [0.0, 0.96], "net_spin_μB": 1, "structure": "One F lies on a 4-fold site of O, with 4 Y at 2.37 to 2.45 Å and 4 O at 2.83 to 2.91 Å. One N lies between the sites, with 2 O at 1.34 to 1.35 Å and 5 Y at 2.50 to 3.10 Å. A 4-fold site of O is empty, 3.79 Å from the F and 4.72 Å from the N. Those two atoms are 3.18 Å apart. Of the host's other atoms, these have drawn apart: Y–O from 2.33 to 3.07 Å. Its largest moments, in μB, are 0.62 on N, 0.17 on O and 0.17 on O.", "energy_eV": {"HSE06": -62.996}, "of_which_Kumagai_Oba_correction_eV": 2.862, "nearest_atoms": ["F -1.64 0.14 -0.50", "N 0.45 2.22 0.68", "O 0.79 2.90 1.78", "O -0.68 2.72 0.13", "O 1.19 -0.06 -0.76", "Y -2.78 1.58 1.00", "Y 0.02 -0.61 1.04", "Y -2.70 -1.16 -2.23", "Y -0.16 1.44 -1.96", "Y 2.82 1.45 0.80", "Y 2.85 -3.90 0.94", "Y 2.85 -1.12 -1.65", "Y 0.29 -3.93 -2.01", "Y 0.01 4.90 0.88", "O 1.62 -5.05 -0.56", "O 1.60 -2.36 -2.98", "O 3.98 -2.72 -0.62", "O -1.27 0.52 2.34", "O 1.63 0.12 2.27", "O -1.13 0.14 -3.36", "O -0.97 -2.36 1.79", "O -3.61 -2.21 -0.52", "Y 0.33 1.48 3.69"], "next_state_found": {"method": "HSE06", "higher_by_eV": {"HSE06": 0.06}, "net_spin_μB": 1, "structure": "One F lies on a 4-fold site of O, with 4 Y at 2.37 to 2.46 Å, 1 N at 2.89 Å and 4 O at 2.89 to 2.93 Å. One N lies between the sites, with 2 O at 1.34 to 1.35 Å and 5 Y at 2.51 to 3.12 Å. A 4-fold site of O is empty, 3.49 Å from the F and 4.74 Å from the N. Those two atoms are 2.89 Å apart. Of the host's other atoms, these have drawn apart: Y–O from 2.33 to 3.04 Å. Its largest moments, in μB, are 0.61 on N, 0.17 on O and 0.16 on O."}}, {"method": "HSE06", "charge": 4, "stable_for_fermi_levels_eV": null, "net_spin_μB": 2, "structure": "One F lies on a 4-fold site of O, with 4 Y at 2.40 to 2.45 Å and 5 O at 2.84 to 3.09 Å. One N lies between the sites, with 1 O at 1.25 Å and 3 Y at 2.45 to 2.76 Å. A 4-fold site of O is empty, 4.63 Å from the F and 1.18 Å from the N. Those two atoms are 3.52 Å apart. Of the host's other atoms, these have drawn apart: Y–O from 2.33 to 3.31 Å. Its largest moments, in μB, are 1.31 on N and 0.52 on O.", "energy_eV": {"HSE06": -61.932}, "of_which_Kumagai_Oba_correction_eV": 1.902}, {"method": "HSE06", "charge": 3, "stable_for_fermi_levels_eV": [0.96, 1.49], "net_spin_μB": 1, "structure": "One F lies on a 4-fold site of O, with 4 Y at 2.35 to 2.48 Å, 4 O at 2.88 to 3.02 Å and 1 N at 2.96 Å. One N lies 0.87 Å from a 4-fold site of O, with 1 O at 1.37 Å and 3 Y at 2.32 to 2.54 Å. Those two atoms are 2.96 Å apart. Of the host's other atoms, these have drawn apart: Y–O from 2.33 to 3.46 Å. Its largest moments, in μB, are 0.68 on N and 0.26 on O.", "energy_eV": {"HSE06": -61.071}, "of_which_Kumagai_Oba_correction_eV": 1.059, "nearest_atoms": ["F -0.56 -1.31 -0.43", "N 0.56 1.31 0.43", "O 1.57 1.32 1.34", "Y 1.08 3.51 0.94", "Y -1.62 -2.51 -2.14", "Y 1.17 -2.13 1.02", "Y -1.64 0.22 1.09", "Y 0.87 0.17 -1.82", "O -0.06 -1.18 -3.26", "O -0.20 -0.89 2.42", "O 2.33 -0.91 -0.56", "O -2.57 -3.56 -0.45"], "next_state_found": {"method": "HSE06", "higher_by_eV": {"HSE06": 0.03}, "net_spin_μB": 1, "structure": "One N lies 0.92 Å from a 4-fold site of O, with 1 O at 1.37 Å and 3 Y at 2.28 to 2.58 Å. One F lies on a 4-fold site of O, with 4 Y at 2.35 to 2.48 Å and 4 O at 2.86 to 2.95 Å. Those two atoms are 3.57 Å apart. Of the host's other atoms, these have drawn apart: O–Y from 2.33 to 3.36 Å. Its largest moments, in μB, are 0.69 on N and 0.24 on O."}}, {"method": "HSE06", "charge": 2, "stable_for_fermi_levels_eV": null, "net_spin_μB": 0, "structure": "One F lies on a 4-fold site of O, with 4 Y at 2.33 to 2.52 Å, 4 O at 2.88 to 2.99 Å and 1 N at 2.95 Å. One N lies 0.79 Å from a 4-fold site of O, with 1 O at 1.56 Å and 3 Y at 2.26 to 2.40 Å. Those two atoms are 2.95 Å apart. Of the host's other atoms, these have drawn apart: Y–O from 2.33 to 3.36 Å.", "energy_eV": {"HSE06": -59.374}, "of_which_Kumagai_Oba_correction_eV": 0.452}, {"method": "HSE06", "charge": 1, "stable_for_fermi_levels_eV": [1.49, 2.12], "net_spin_μB": 1, "structure": "One F lies on a 4-fold site of O, with 4 Y at 2.33 to 2.53 Å, 4 O at 2.88 to 2.99 Å and 1 N at 2.96 Å. One N lies on a 4-fold site of O, with 4 Y at 2.31 to 2.48 Å, 1 O at 2.95 Å and 1 F at 2.96 Å. Those two atoms are 2.96 Å apart. Its largest moments, in μB, are 0.86 on N.", "energy_eV": {"HSE06": -58.084}, "of_which_Kumagai_Oba_correction_eV": 0.122, "nearest_atoms": ["F -0.29 -1.44 -0.18", "N 0.29 1.44 0.18", "Y 1.10 0.16 -1.56", "Y 1.38 3.22 1.21", "Y -1.36 -2.57 -1.90", "Y -1.37 0.21 1.28", "Y 1.44 -2.19 1.27", "Y -1.30 2.83 -1.13", "O 0.08 -0.90 2.63", "O 0.17 -1.25 -3.03", "O 2.57 -0.93 -0.28", "O -0.23 1.64 -2.72", "O -2.32 -3.63 -0.20", "O -2.66 1.19 -0.29", "O 0.08 4.40 -0.30", "O 2.50 1.55 2.23"], "next_state_found": {"method": "HSE06", "higher_by_eV": {"HSE06": 0.04}, "net_spin_μB": 1, "structure": "One N lies on a 4-fold site of O, with 4 Y at 2.30 to 2.42 Å and 3 O at 2.95 to 2.96 Å. One F lies on a 4-fold site of O, with 4 Y at 2.35 to 2.47 Å and 4 O at 2.87 to 2.93 Å. Those two atoms are 3.50 Å apart. Its largest moments, in μB, are 0.86 on N."}}, {"method": "HSE06", "charge": 0, "stable_for_fermi_levels_eV": [2.12, 5.36], "net_spin_μB": 0, "structure": "One F lies on a 4-fold site of O, with 4 Y at 2.32 to 2.52 Å, 4 O at 2.88 to 2.99 Å and 1 N at 2.99 Å. One N lies on a 4-fold site of O, with 4 Y at 2.20 to 2.26 Å. Those two atoms are 2.99 Å apart.", "energy_eV": {"HSE06": -55.961}, "of_which_Kumagai_Oba_correction_eV": 0, "nearest_atoms": ["F -1.48 -0.23 0.06", "N 1.48 0.23 -0.06", "Y 0.00 1.33 -1.26", "Y 0.38 -1.02 1.46", "Y 2.88 -1.33 -0.89", "Y 2.88 1.28 1.37", "Y -2.45 -1.42 -1.67", "Y -2.42 1.39 1.50", "O -1.01 0.26 2.86", "O -0.93 -0.10 -2.78", "O -0.92 2.65 0.37", "O 1.42 -2.69 0.40", "O 1.89 -0.20 2.85", "O -3.42 -2.49 0.02", "O 4.43 -0.08 0.37"], "next_state_found": {"method": "HSE06", "higher_by_eV": {"HSE06": 0.02}, "net_spin_μB": 0, "structure": "One F lies on a 4-fold site of O, with 4 Y at 2.38 to 2.41 Å and 4 O at 2.85 to 2.87 Å. One N lies on a 4-fold site of O, with 4 Y at 2.19 to 2.32 Å. Those two atoms are 3.09 Å apart."}}, {"method": "HSE06", "charge": -1, "stable_for_fermi_levels_eV": null, "net_spin_μB": 1, "structure": "One F lies on a 4-fold site of O, with 4 Y at 2.30 to 2.46 Å, 1 N at 2.87 Å and 2 O at 2.88 to 2.90 Å. One N lies on a 4-fold site of O, with 4 Y at 2.22 to 2.29 Å and 1 F at 2.87 Å. Those two atoms are 2.87 Å apart. Its largest moments, in μB, are 0.14 on Y, 0.13 on Y and 0.10 on F.", "energy_eV": {"HSE06": -50.552}, "of_which_Kumagai_Oba_correction_eV": 0.096}, {"method": "HSE06", "charge": -2, "stable_for_fermi_levels_eV": [5.36, 5.66], "net_spin_μB": 0, "structure": "One F lies between the sites, with 4 Y at 2.32 to 2.41 Å and 5 O at 2.57 to 2.65 Å. One N lies on a 4-fold site of O, with 4 Y at 2.22 to 2.30 Å. A 4-fold site of O is empty, 2.37 Å from the F and 2.85 Å from the N. Those two atoms are 3.93 Å apart.", "energy_eV": {"HSE06": -45.249}, "of_which_Kumagai_Oba_correction_eV": 0.432, "nearest_atoms": ["F 0.15 -1.72 0.89", "N -0.24 1.08 -1.84", "Y 1.35 1.95 -0.56", "Y -1.26 2.22 -3.48", "Y 1.67 -0.46 2.09", "Y -1.22 -0.47 -0.53", "Y 1.00 -0.35 -3.15", "Y -1.32 2.29 1.82", "Y -1.22 -2.98 2.41", "Y 1.31 -3.34 -0.47", "O 0.14 -1.44 3.44", "O 2.68 -1.81 0.46", "O 0.22 -1.85 -1.72", "O -2.49 -1.95 0.87", "O -0.28 -4.34 0.86", "O 2.96 1.04 0.86", "O -2.77 0.98 0.54", "O 0.19 3.56 0.52", "O 2.70 0.65 -2.04", "O 0.19 0.99 -4.84", "O -2.37 3.46 -1.93"], "next_state_found": {"method": "HSE06", "higher_by_eV": {"HSE06": 0.03}, "net_spin_μB": 0, "structure": "One F lies between the sites, with 4 Y at 2.29 to 2.40 Å and 5 O at 2.57 to 2.62 Å. One N lies on a 4-fold site of O, with 4 Y at 2.21 to 2.27 Å. A 4-fold site of O is empty, 2.39 Å from the F and 4.56 Å from the N. Those two atoms are 3.78 Å apart."}}, {"method": "HSE06", "charge": -3, "stable_for_fermi_levels_eV": null, "net_spin_μB": 1, "structure": "One F lies between the sites, with 4 Y at 2.33 to 2.35 Å and 6 O at 2.55 to 2.62 Å. One N lies on a 4-fold site of O, with 4 Y at 2.23 to 2.29 Å. A 4-fold site of O is empty, 4.69 Å from the F and 2.86 Å from the N. Those two atoms are 3.78 Å apart. Its largest moments, in μB, are 0.21 on Y.", "energy_eV": {"HSE06": -39.389}, "of_which_Kumagai_Oba_correction_eV": 0.913}, {"method": "HSE06", "charge": -4, "stable_for_fermi_levels_eV": null, "net_spin_μB": 0, "structure": "One F lies on a 4-fold site of O, with 4 Y at 2.33 to 2.76 Å and 4 O at 2.87 to 2.99 Å. One N lies on a 4-fold site of O, with 4 Y at 2.20 to 2.27 Å. Those two atoms are 3.74 Å apart.", "energy_eV": {"HSE06": -33.218}, "of_which_Kumagai_Oba_correction_eV": 1.378}], "search": {"charges_tried": [-4, -3, -2, -1, 0, 1, 2, 3, 4, 5, 6], "r2SCAN_relaxations_in_the_small_cell": 670, "r2SCAN_relaxations_in_the_main_cell": 99, "HSE06_relaxations": 44}, "host_crystal": {"lattice": "relaxed in r²SCAN", "primitive_cell_Å": ["5.3046 5.3046 5.3046", "5.3046 -5.3046 -5.3046", "-5.3046 5.3046 -5.3046"], "atoms_Å": ["Y 0.0000 0.0000 0.0000", "Y 0.0000 5.3046 0.0000", "Y 0.0000 0.0000 -5.3046", "Y 5.3046 0.0000 0.0000", "Y -2.3069 5.3046 -2.6523", "Y 7.6115 0.0000 -2.6523", "Y 2.3069 0.0000 -2.6523", "Y 2.9977 5.3046 -2.6523", "Y 2.6523 2.9977 0.0000", "Y 2.6523 2.3069 -5.3046", "Y 7.9569 2.3069 0.0000", "Y -2.6523 2.9977 -5.3046", "Y 0.0000 2.6523 -7.6115", "Y 5.3046 2.6523 2.3069", "Y 5.3046 2.6523 -2.9977", "Y 0.0000 2.6523 -2.3069", "O 1.0434 1.4936 -3.9266", "O 4.2612 3.8110 -1.3780", "O -1.0434 3.8110 -3.9266", "O 6.3480 1.4936 -1.3780", "O 1.0434 9.1156 -1.3780", "O 4.2612 -3.8110 -3.9266", "O -1.0434 6.7981 -1.3780", "O 6.3480 -1.4936 -3.9266", "O 1.3780 6.3480 -3.8110", "O 3.9266 -1.0434 -1.4936", "O 1.3780 4.2612 -1.4936", "O 3.9266 1.0434 -3.8110", "O 3.9266 6.3480 3.8110", "O 1.3780 -1.0434 -9.1156", "O 3.9266 4.2612 1.4936", "O 1.3780 1.0434 -6.7981", "O 1.4936 6.6826 1.0434", "O 3.8110 -1.3780 -6.3480", "O 3.8110 6.6826 -1.0434", "O 1.4936 -1.3780 -4.2612", "O 3.8110 3.9266 -4.2612", "O 1.4936 1.3780 -1.0434", "O 1.4936 3.9266 -6.3480", "O 3.8110 1.3780 1.0434"], "static_permittivity_in_r2SCAN_xx_yy_zz": [12.8, 12.8, 12.8], "supercells": {"small": {"atoms": 80, "nearest_image_Å": 10.6}, "main": {"atoms": 160, "nearest_image_Å": 15, "matrix": [[-1, 1, 0], [0, -1, 1], [1, 2, 1]], "k_point": [-0.02, -0.23, -0.25]}, "large": {"atoms": 320, "nearest_image_Å": 18.4}}}, "notes_on_the_results": {"notes_with_values_in_HSE06_unless_they_name_another_method": ["F_O–N_O(+5) has a charge correction of 2.9 eV, so its energy is less sure.", "F_O–N_O(+5) fits a point charge poorly, so its correction may be off by 0.2 eV, by a rough estimate.", "In HSE06 the host traps a hole by itself, 0.13 eV from the band's edge, so a further one that a defect holds no more than 0.05 eV deeper isn't counted."]}, "run_times": ["search of many r²SCAN relaxations, four at a time, in the small cell, 14 runs (80 atoms): 952 to 2,919 s each on 16 vCPUs (AMD EPYC).", "r²SCAN relaxation, in the main cell, 108 runs: 56 to 668 s each on 8 vCPUs (AMD EPYC, Intel Xeon).", "HSE06 band edges, in the primitive cell (40 atoms): 18 s on 32 vCPUs (AMD EPYC).", "r²SCAN band edges, in the primitive cell, 2 runs (40 atoms): 7 to 10 s each on 32 vCPUs (AMD EPYC).", "HSE06 relaxation, in the main cell, 45 runs: 6 to 24 s each on one H100.", "r²SCAN relaxation, in the large cell, 7 runs: 5 to 15 s each on one H100.", "PBE0 relaxation, in the main cell, 7 runs: 7 to 17 s each on one H100.", "PBE0 band edges, in the primitive cell (40 atoms): 13 s on 32 vCPUs (AMD EPYC)."]}